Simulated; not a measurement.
{"formula": "MgSnO3", "space_group": "R3c", "property": "Seebeck coefficient against doping and temperature", "of": {"carriers": "electrons"}, "method": {"name": "Boltzmann equation at a constant relaxation time, on HSE06's bands with spin–orbit coupling, as our own script fitted them to its levels and r²SCAN's", "program": "The DFT code and BoltzTraP2 26.3.1"}, "notes": ["BoltzTraP2 interpolated the bands from 131 k-points that symmetry leaves distinct, and misses further points near the edges by about 2 meV.", "Each mass is that of one parabolic band with as many electrons and the same conductivity or Seebeck coefficient.", "The values without an axis are for grains of all orientations side by side.", "While one sign of carrier conducts, the coefficient depends on how the relaxation time changes with energy, and not on its length. The second set of values has scattering in proportion to the density of states, which in doped crystals missed measurements by more, nearly always falling short, and sometimes had the wrong sign.", "The highest power factor is sought among the dopings of 10¹⁷ to 10²¹ per cm³ that give the coefficient the carriers' own sign, and leave the Fermi level within 0.5 eV of the gap.", "Doping only moves the Fermi level in the static crystal's bands, which is crude at 10²¹ per cm³. Phonon drag and polarons are left out, and whether the crystal can be so doped or so heated isn't calculated.", "The remaining notes are on the crystal's structure and ground state.", "The gap in r²SCAN is typically 20 to 30% too narrow, by our tests."], "caution": "Some of these results are doubtful; see the notes after them.", "values": {"net_doping_per_cm3": [1e+18, 1e+19, 1e+20, 1e+21], "seebeck_coefficient_microvolt_per_K": {"300 K": [-348, -163, -46, null], "600 K": [-438, -245, -88, null], "900 K": [-492, -296, -124, null]}, "seebeck_coefficient_with_scattering_by_density_of_states_microvolt_per_K": {"300 K": [-300, -124, -27, null], "600 K": [-388, -198, -56, null], "900 K": [-440, -247, -83, null]}, "seebeck_coefficient_by_axis_microvolt_per_K": {"a": {"300 K": [-348, -163, -46, null], "600 K": [-438, -245, -88, null], "900 K": [-492, -296, -124, null]}, "c": {"300 K": [-348, -163, -46, null], "600 K": [-438, -245, -89, null], "900 K": [-492, -297, -125, null]}}, "conductivity_over_relaxation_time_1e18_per_ohm_m_s": {"300 K": [0.086, 0.85, 7.8, null], "600 K": [0.083, 0.82, 7.7, null], "900 K": [0.08, 0.8, 7.6, null]}, "conductivity_over_relaxation_time_by_axis_1e18_per_ohm_m_s": {"a": {"300 K": [0.085, 0.84, 7.7, null], "600 K": [0.082, 0.81, 7.6, null], "900 K": [0.079, 0.79, 7.4, null]}, "c": {"300 K": [0.089, 0.88, 8.1, null], "600 K": [0.086, 0.85, 8.0, null], "900 K": [0.083, 0.83, 7.9, null]}}, "fermi_level_above_the_conduction_band_bottom_eV": {"300 K": [-0.04, 0.04, 0.23, null], "600 K": [-0.13, 0.0, 0.22, null], "900 K": [-0.25, -0.06, 0.2, null]}, "conductivity_mass_in_electron_masses": {"300 K": [0.33, 0.33, 0.36, null], "600 K": [0.34, 0.34, 0.36, null], "900 K": [0.35, 0.35, 0.37, null]}, "seebeck_mass_in_electron_masses": {"300 K": [0.32, 0.32, 0.33, null], "600 K": [0.32, 0.33, 0.34, null], "900 K": [0.33, 0.33, 0.34, null]}, "highest_power_factor_over_relaxation_time_1e10_W_per_m_K2_s": {"300 K": 2.3, "600 K": 6.5, "900 K": 12}, "doping_at_that_power_factor_per_cm3": {"300 K": 2e+19, "600 K": 5e+19, "900 K": 9e+19}, "seebeck_coefficient_at_that_power_factor_microvolt_per_K": {"300 K": -130, "600 K": -132, "900 K": -134}, "gap_of_these_bands_eV": 4.14}, "structure": {"cell": {"a": 5.238, "c": 14.04}, "sites": [["Mg", "6a", 0, 0, 0], ["Sn", "6a", 0, 0, 0.2091], ["O", "18b", 0.0355, 0.3635, 0.2741]], "relaxed_in": "r²SCAN", "starting_structure": "a calculated one from the Alexandria database"}, "ground_state": {"method": "r²SCAN", "program": "dft", "energy_above_hull_meV_per_atom": 6, "magnetic_order": "none"}, "notes_on_the_results": {"notes": ["The bands are r²SCAN's, corrected by a fit to HSE06's own levels at 44 k-points. Near the edges the fit misses a point that is left out of it by about 5 meV, on average.", "The bands have a gap of 4.14 eV, against a gap of 3.19 eV in r²SCAN with spin–orbit coupling.", "Within 0.3 eV of their bottom, the conduction bands have minima at Γ (one valley).", "A null Seebeck coefficient at one doping is where the Fermi level would lie over 0.5 eV beyond the gap, which wasn't calculated."], "on_the_method": {"known_error": "In our only tests with gaps over 1 eV in r²SCAN, on three oxides and TiCoSb, whose gaps reach 2.2 eV, it fell short of all 14 measured coefficients, typically by a third."}}, "run_times": {"this_property": ["r²SCAN+SOC single point with band energies, 3 runs (10 atoms, 108 k-points): from 9 s (bands at 22 k-points) to 24 s (bands at 110 k-points) on 16 vCPUs (AMD EPYC), summing to 46 s.", "r²SCAN+SOC single point with band energies, 2 runs (10 atoms, 108 k-points): 16 s (bands at 4 k-points) and 22 s (bands at 10 k-points) on 4 vCPUs (AMD EPYC).", "Gaussian-process model of a hybrid's correction to the bands, 3 runs: 1 to 3 s each on 4 vCPUs (Intel Xeon), summing to 7 s.", "HSE06+SOC single point with band energies, 2 runs (10 atoms, 50 k-points, light settings): 96 s (bands at 15 k-points) and 1.8 min (bands at 19 k-points) on 16 vCPUs (AMD EPYC).", "BoltzTraP2, band interpolation and Boltzmann transport (10 atoms, 20 bands, 131 irreducible k-points): 14 s on 4 vCPUs (Intel Xeon).", "BoltzTraP2, band interpolation and search for valleys (10 atoms, 20 bands, 131 irreducible k-points): 5 s on 4 vCPUs (Intel Xeon).", "Together these used 71 vCPU-minutes."]}}